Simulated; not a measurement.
{"formula": "C6H4INS2", "space_group": "P2_12_12_1", "property": "relaxed structure and formation energy", "method": {"name": "r²SCAN+rVV10", "program": "dft", "known_error": "On molecular and organic crystals with hydrogen in our tests, none with a Hubbard U, it put 14 formation energies 0.1 eV per atom below their measured enthalpies, and made volumes 5% too small, on average. Its competing phases and elements may have used any of our builds. Put on one zero, their energies agreed within 0.13 meV per atom in nine of ten, but about one magnetic run in fifty ended in another state."}, "notes": ["The values with spin–orbit coupling rest on a further run, with no atom moved. All the others leave it out.", "The hull is built from a list of measured and predicted phases of these elements, in the same method. Most of those were relaxed by a learned potential and then loosely by DFT, which in a few left the potential's cell as it was.", "The formation energy leaves out zero-point energy, which matters with so much hydrogen.", "The cohesive energy is relative to free atoms, and not to free molecules.", "An organic compound can lie far above the hull and still keep, since its bonds change only over high barriers.", "The groups are judged by their atoms' distances, and leave out bonds to metals.", "A label such as C1 counts that element's sites, in the structure's order.", "The formation energy is relative to graphite, H₂ molecules, N₂ molecules, orthorhombic S₈ and solid I₂.", "Our list of phases has no other structure of this formula, so none was compared.", "With spin–orbit coupling a gap in r²SCAN+rVV10 is usually too narrow, so it needn't be nearer the real one than the gap without."], "caution": "Some of these results are doubtful; see the notes after them.", "values": {"formation_energy_eV_per_atom": 0.113, "energy_above_hull_meV_per_atom": 327, "cohesive_energy_eV_per_atom": 4.74, "band_gap_eV": 1.19, "gap_is_direct": false, "least_direct_gap_eV": 1.26, "density_g_per_cm3": 2.37, "volume_Å3_per_atom": 14.05, "magnetic_order": "none", "formation_energy_with_spin_orbit_eV_per_atom": 0.114, "band_gap_with_spin_orbit_eV": 1.07, "least_direct_gap_with_spin_orbit_eV": 1.13, "covalent_groups_of_non_metals_per_formula_unit": {"C6H4NS2": 1}, "dimensions_of_bonding": 0, "is_polar": false, "nearest_neighbours_Å": {"C–H": 1.08, "C–C": 1.38, "N–S": 1.6, "H–I": 3.03}, "neighbours": {"C1, C2, C3 and C4": "1 H at 1.08 Å and 2 C at 1.38 to 1.40 Å (C–C–C 118 to 121°)", "C5 and C6": "2 C at 1.40 to 1.41 Å (121° apart) and 1 S at 1.73 Å", "H1, H2, H3 and H4": "1 C at 1.08 Å", "N": "2 S at 1.60 and 1.63 Å (117° apart)", "S1 and S2": "1 N at 1.60 to 1.63 Å and 1 C at 1.73 Å (N–S–C 98°)", "I": "1 H at 3.03 Å"}, "lowest_mixture_of_other_formulas": [{"formula": "NH4I", "space_group": "P4/nmm", "share_of_atoms": 0.429, "formation_energy_eV_per_atom": -0.499, "structure_is_from": "the Materials Project"}, {"formula": "C", "share_of_atoms": 0.429}, {"formula": "S", "share_of_atoms": 0.143}], "energy_above_that_mixture_meV_per_atom": 327}, "measured": ["Measured at 295 K: a = 5.210 Å, b = 9.527 Å and c = 16.524 Å (Oakley et al., Acta Crystallographica C, 1995; COD 2003771). The relaxed volume is 4.1% smaller. In the measured cell, the relaxed fractional coordinates put every atom but H within 0.17 Å of its measured place, and every H within 0.40 Å. A measured place of H is often rough, above all where it was found with X-rays, which hardly see H and put it too near the atom that it is bonded to.", "Measured: volume 14.65 Å³/atom (295 K, diffraction)."], "structure": {"cell": {"a": 5.12, "b": 9.253, "c": 16.607}, "sites": [["C", "4a", 0.0481, 0.0312, 0.4601], ["C", "4a", 0.0265, 0.2198, 0.3257], ["C", "4a", 0.1428, 0.7354, 0.1101], ["C", "4a", 0.1336, 0.6412, 0.0438], ["C", "4a", 0.2083, 0.1069, 0.3285], ["C", "4a", 0.2221, 0.0152, 0.396], ["H", "4a", 0.0533, 0.9574, 0.5107], ["H", "4a", 0.0209, 0.2917, 0.2744], ["H", "4a", 0.2714, 0.6536, 0.9947], ["H", "4a", 0.2842, 0.8226, 0.1109], ["N", "4a", 0.074, 0.5705, 0.6989], ["S", "4a", 0.0407, 0.1172, 0.8868], ["S", "4a", 0.0704, 0.9384, 0.7542], ["I", "4a", 0.037, 0.6328, 0.3967]], "relaxed_in": "r²SCAN+rVV10", "before_relaxation": {"source": "a measured one from the Crystallography Open Database", "space_group": "P2_12_12_1", "cell": {"a": 5.21, "b": 9.527, "c": 16.524}, "sites": [["C", "4a", 0.046, 0.0218, 0.4593], ["C", "4a", 0.049, 0.2139, 0.3298], ["C", "4a", 0.116, 0.7282, 0.107], ["C", "4a", 0.121, 0.631, 0.0431], ["C", "4a", 0.222, 0.1007, 0.3317], ["C", "4a", 0.224, 0.0084, 0.3965], ["H", "4a", 0.05, 0.961, 0.494], ["H", "4a", 0.07, 0.276, 0.289], ["H", "4a", 0.24, 0.646, 0.999], ["H", "4a", 0.24, 0.792, 0.103], ["N", "4a", 0.07, 0.5739, 0.6973], ["S", "4a", 0.0478, 0.1215, 0.8867], ["S", "4a", 0.0575, 0.9401, 0.7579], ["I", "4a", 0.0197, 0.6294, 0.3929]]}}, "notes_on_the_results": {"notes": ["DFT reaches this structure both by itself and after a learned potential has taken the relaxation's first steps. No distortion of lower symmetry was looked for, except any that an order of spins or orbitals brings, so the crystal may be unstable against one.", "The strongest bonds, judged by their lengths, form separate C₆H₄NS₂ groups and single I atoms, and the shortest contact between those is C–H at 2.73 Å. That joins two of one kind of part, and not parts of different kinds. Between atoms other than H it is S–I at 3.17 Å.", "The relaxed crystal is itself among the listed phases, and the Materials Project or the COD lists a sample in its space group.", "No moments survive from a start with parallel spins.", "The band gap is indirect, from a point near k = (0.4, 0, 0) to Γ. The least direct gap lies at a point near k = (0.33, 0, 0). Here k is in the reciprocal axes of the conventional cell.", "In our tests on crystals of molecules, so narrow a gap in r²SCAN+rVV10 was typically 25 to 40% narrower than HSE06's, which may itself be too narrow."]}, "run_times": {"relaxation_and_ground_state": ["The learned potential PET-MAD, first guess at the structure, which DFT may not use (56 atoms): 32 s on 4 vCPUs (AMD EPYC).", "r²SCAN+rVV10 single point, 3 runs (56 atoms): from 25 s (8 k-points) to 64 s (12 k-points, spin-polarised) on 4 vCPUs (Intel Xeon), summing to 2.5 min.", "r²SCAN+rVV10 relaxation, 4 runs (56 atoms): from 34 s (12 k-points, 2 steps) to 2.8 min (12 k-points, 12 steps) on 4 vCPUs (Intel Xeon), summing to 6.4 min.", "r²SCAN+rVV10 relaxation (56 atoms, 60 k-points, 2 steps): 17 s on 16 vCPUs (AMD EPYC).", "r²SCAN+rVV10 single point with band energies, 2 runs (56 atoms, 12 k-points): 18 s (bands at 37 k-points) and 35 s (bands at 22 k-points) on 16 vCPUs.", "r²SCAN+rVV10+SOC single point with band energies, 2 runs (56 atoms, 8 k-points): 62 s (with a search for the band edges over many further k-points) and 1.7 min (bands at 14 k-points) on 16 vCPUs (Intel Xeon).", "Together these used 1.7 vCPU-hours."]}}